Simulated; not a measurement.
{"formula": "Ta4Nb4Ru", "space_group": "I4/mmm", "property": "phonon-limited electrical resistivity", "method": {"name": "Harmonic phonons and their coupling to the electrons by linear response in r²SCAN, without spin–orbit coupling, and then the Boltzmann equation, whose result our own script scales to the converged plasma energy", "program": "dft", "known_error": "In our tests it gave 0.35 to 1.6 times the measured resistivities of 37 compounds, and typically 0.85 times."}, "notes": ["Ta and Nb are ordered here on sites with like surroundings, over which a real sample may mix them at random. The resistivity is the ordered model's. Scattering by disorder is left out, and can far outweigh the phonons', so the disordered alloy's may be many times higher.", "The mesh of phonons stands for a supercell 17 Å wide. The electrons' smearing of 0.4 eV, with which the phonons were calculated, can hide a weak charge-density wave. For the sums over the Fermi surface, the phonons and their coupling were interpolated onto a much denser mesh.", "The resistivity that is given without an axis is the inverse of the conductivity's mean over directions, the mean free path is a mean too, and the plasma energy a root mean square.", "The mean free path isn't scaled to the converged plasma energy, and its convergence with the mesh for the Fermi surface wasn't checked. With an eighth of the points on the mesh for the Fermi surface, the resistivity comes out within 1%, and the wire's differs by under 1%. The full mesh's density of states is within 3% of the converged one. The phonons' own mesh wasn't refined.", "Spin–orbit coupling is left out, which may matter with Ta.", "In our tests on 20 superconductors, λ in r²SCAN was typically 1.5 times the value inferred from experiment."], "values": {"resistivity_300K_microohm_cm": 25, "resistivity_by_axis_300K_microohm_cm": {"a": 35, "c": 16}, "resistivity_rise_300K_percent_per_K": 0.36, "resistivity_77K_microohm_cm": 4.0, "resistivity_of_8nm_wire_along_best_of_three_axes_300K_microohm_cm": 22, "current_weighted_mean_free_path_300K_nm": 3.9, "drude_lifetime_300K_fs": 6.1, "electronic_thermal_conductivity_by_wiedemann_franz_300K_W_per_m_K": 29, "plasma_energy_eV": 5.6, "plasma_energy_by_axis_eV": {"a": 4.8, "c": 7.1}, "root_mean_square_fermi_speed_1e6_m_per_s": 0.46, "states_of_both_spins_at_fermi_level_per_eV_per_atom": 1.0, "electron_phonon_coupling_lambda": 0.79, "transport_electron_phonon_coupling": 0.71, "phonon_energy_below_which_half_of_the_transport_coupling_lies_meV": 18, "phonon_energy_below_which_half_of_the_resistivity_at_77K_lies_meV": 15}, "structure": {"cell": {"a": 9.813, "c": 3.249}, "sites": [["Ta", "8h", 0.3378, 0.3378, 0], ["Nb", "8i", 0.3323, 0, 0], ["Ru", "2a", 0, 0, 0]], "relaxed_in": "r²SCAN", "starting_structure": "a calculated one from the Alexandria database"}, "ground_state": {"method": "r²SCAN", "program": "dft", "energy_above_hull_meV_per_atom": 0, "magnetic_order": "none"}, "notes_on_the_results": {"notes": ["In μΩ cm, the resistivity is 1207 times the transport coupling, λ_tr, over the square of the plasma energy in eV, times 0.96 for how fully 300 K excites the phonons, and times 0.98 for the rest: the current favours the states that scatter least, and the bands change within kT of the Fermi level. The rise with temperature and the value at 77 K are by Ziman's formula, which at 77 K lay 10 to 80% above the full Boltzmann equation in our tests.", "The wire is a square one along c, the best of three directions at right angles, whose walls scatter every electron diffusely. Wires in other directions may differ: in our two tests on cubic metals, they gave up to 7% more in NiAl, and about twice as much in ReO₃."]}, "run_times": {"this_property": ["r²SCAN single point, 2 runs (9 atoms): 8 s (81 k-points) and 23 s (648 k-points) on 4 vCPUs (Intel Xeon).", "r²SCAN relaxation (9 atoms, 375 k-points, 3 steps): 6 s on 16 vCPUs (Intel Xeon).", "r²SCAN DFPT electron–phonon coupling with its ground state, Boltzmann resistivity and Eliashberg equations (9 atoms, 192 k-points, 24-point q-mesh, 3,000-point fine k- and q-mesh): 14 min on 60 vCPUs (Intel Xeon).", "Together these used 14 vCPU-hours."]}}